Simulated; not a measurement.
{"series": "recombinative desorption, as the reaction changes (crystal: Si; face: (001)-2×1; cover of the other sites: none; site: neighbouring atoms of two dimers in one row; strain: strained by −3.0% in its plane)", "what_changes": "the reaction", "about": "These values are gathered from the members' own records, and the series may have further members that aren't given here. A pair of members is compared in the methods that have both. The methods disagree on it if two put it in opposite orders, each by more than any stated margin, and it's otherwise too close to tell if one is within that margin. Signs are counted likewise. A percentage is null where the mean size is within the margin. Agreement between methods doesn't show that they're right.", "quantities": [{"quantity": "the largest rise on the whole way from the reactants to the products, any desorption included, in eV", "methods_and_checks": ["Plane-wave PAW DFT on slabs in the DFT code, with no zero-point terms. A learned potential proposed the structures, r²SCAN+rVV10 converged them, and any other method is a single point on those. This sort of step missed our check against measurements. Against 6 measured barriers to the desorption of H₂ from Si, Ge and diamond, and of HCl and HBr from Ge, with zero-point terms added and the lowest of our mechanisms for each, r²SCAN+rVV10 was off by 0.33 eV on average (15% of their mean size), and too high in 4. On the same structures the error was 0.34 eV (15%) in HSE06-D3(BJ), 0.43 eV (19%) in rev-vdW-DF2, 0.49 eV (21%) in RPBE. Of 8 differences over 0.3 eV between those cases, r²SCAN+rVV10 had the right sign in 8, and was off by 0.63 eV (39%) on average. Most of the references rest on desorption peaks with an assumed prefactor, and are uncertain by about 15%. The largest misses, on diamond, are each for one mechanism. RPBE has no dispersion term, so can put a state that dispersion binds, as it does a large adsorbed molecule, far too high. The methods' agreement is therefore also counted without it."], "members": [{"member": "Cl* + H* → HCl(g), at neighbouring atoms of two dimers in one row (Si–Cl and Si–H)", "note": "No saddle was found. Its own record lists a doubt.", "r²SCAN+rVV10": 2.64, "HSE06-D3(BJ)": 2.54, "rev-vdW-DF2": 2.19, "RPBE": 1.83}, {"member": "H* + H* → H₂(g), at neighbouring atoms of two dimers in one row (Si–H and Si–H)", "note": "Its own record lists a doubt.", "r²SCAN+rVV10": 2.04, "HSE06-D3(BJ)": 1.96, "rev-vdW-DF2": 1.63, "RPBE": 1.66}], "agreement": {"margin": 0.03, "all methods but RPBE": {"on_each_member's_sign": {"agree": 2, "disagree": 0}, "on_each_pair's_order": {"agree": 1, "disagree": 0}}, "all methods": {"on_each_member's_sign": {"agree": 2, "disagree": 0}, "on_each_pair's_order": {"agree": 1, "disagree": 0}}, "HSE06-D3(BJ) against r²SCAN+rVV10": {"on_each_member's_sign": {"agree": 2, "disagree": 0}, "on_each_pair's_order": {"agree": 1, "disagree": 0}, "mean_difference": -0.09, "mean_absolute_difference_as_percent_of_the_mean_size": 3.8, "mean_absolute_difference_in_changes_between_members_as_percent_of_their_mean_size": 3.3}, "rev-vdW-DF2 against r²SCAN+rVV10": {"on_each_member's_sign": {"agree": 2, "disagree": 0}, "on_each_pair's_order": {"agree": 1, "disagree": 0}, "mean_difference": -0.43, "mean_absolute_difference_as_percent_of_the_mean_size": 18.4, "mean_absolute_difference_in_changes_between_members_as_percent_of_their_mean_size": 6.7}, "RPBE against r²SCAN+rVV10": {"on_each_member's_sign": {"agree": 2, "disagree": 0}, "on_each_pair's_order": {"agree": 1, "disagree": 0}, "mean_difference": -0.595, "mean_absolute_difference_as_percent_of_the_mean_size": 25.4, "mean_absolute_difference_in_changes_between_members_as_percent_of_their_mean_size": 71.7}}}, {"quantity": "the reaction energy, in eV", "methods_and_checks": ["Plane-wave PAW DFT on slabs in the DFT code, with no zero-point terms. A learned potential proposed the structures, r²SCAN+rVV10 converged them, and any other method is a single point on those. This sort of step missed our check against measurements. Against 6 measured barriers to the desorption of H₂ from Si, Ge and diamond, and of HCl and HBr from Ge, with zero-point terms added and the lowest of our mechanisms for each, r²SCAN+rVV10 was off by 0.33 eV on average (15% of their mean size), and too high in 4. On the same structures the error was 0.34 eV (15%) in HSE06-D3(BJ), 0.43 eV (19%) in rev-vdW-DF2, 0.49 eV (21%) in RPBE. Of 8 differences over 0.3 eV between those cases, r²SCAN+rVV10 had the right sign in 8, and was off by 0.63 eV (39%) on average. Most of the references rest on desorption peaks with an assumed prefactor, and are uncertain by about 15%. The largest misses, on diamond, are each for one mechanism. RPBE has no dispersion term, so can put a state that dispersion binds, as it does a large adsorbed molecule, far too high. The methods' agreement is therefore also counted without it."], "members": [{"member": "Cl* + H* → HCl(g), at neighbouring atoms of two dimers in one row (Si–Cl and Si–H)", "note": "Its own record lists a doubt.", "r²SCAN+rVV10": 2.64, "HSE06-D3(BJ)": 2.54, "rev-vdW-DF2": 2.19, "RPBE": 1.83}, {"member": "H* + H* → H₂(g), at neighbouring atoms of two dimers in one row (Si–H and Si–H)", "note": "Its own record lists a doubt.", "r²SCAN+rVV10": 1.8, "HSE06-D3(BJ)": 1.72, "rev-vdW-DF2": 1.35, "RPBE": 1.19}], "agreement": {"margin": 0.03, "all methods but RPBE": {"on_each_member's_sign": {"agree": 2, "disagree": 0}, "on_each_pair's_order": {"agree": 1, "disagree": 0}}, "all methods": {"on_each_member's_sign": {"agree": 2, "disagree": 0}, "on_each_pair's_order": {"agree": 1, "disagree": 0}}, "HSE06-D3(BJ) against r²SCAN+rVV10": {"on_each_member's_sign": {"agree": 2, "disagree": 0}, "on_each_pair's_order": {"agree": 1, "disagree": 0}, "mean_difference": -0.09, "mean_absolute_difference_as_percent_of_the_mean_size": 4.1, "mean_absolute_difference_in_changes_between_members_as_percent_of_their_mean_size": 2.4}, "rev-vdW-DF2 against r²SCAN+rVV10": {"on_each_member's_sign": {"agree": 2, "disagree": 0}, "on_each_pair's_order": {"agree": 1, "disagree": 0}, "mean_difference": -0.45, "mean_absolute_difference_as_percent_of_the_mean_size": 20.3, "mean_absolute_difference_in_changes_between_members_as_percent_of_their_mean_size": 0.0}, "RPBE against r²SCAN+rVV10": {"on_each_member's_sign": {"agree": 2, "disagree": 0}, "on_each_pair's_order": {"agree": 1, "disagree": 0}, "mean_difference": -0.71, "mean_absolute_difference_as_percent_of_the_mean_size": 32.0, "mean_absolute_difference_in_changes_between_members_as_percent_of_their_mean_size": 23.8}}}]}